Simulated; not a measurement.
{"material": "amorphous Nb₅₁Ta₃₇La₁₂ oxide", "family": "optical oxide films and glasses", "design": {"base": "Nb", "second": "Ta", "second_percent": 37, "third": "La", "third_percent": 12, "fourth": null, "fourth_percent": 0}, "nominal_atomic_percent": {"La": 3.55, "Nb": 15.09, "O": 70.41, "Ta": 10.95}, "method": "One cell of this glass, which learned potentials quenched from the melt and DFT then relaxed. One cell's values scatter about the glass's. Springs kept the hot anions from pairing. So fast a quench leaves more disorder than a real glass has, and the composition may really crystallise or unmix. VASP then calculated the cells in r²SCAN+rVV10 at one k-point, without spin. A cell counts as relaxed if no force is over 0.15 eV/Å. A learned potential proposes how the ions follow a strain or a field, and directions in which it slides are pinned. That can leave one cell's modulus a fifth too high. The moduli are Voigt's averages, an upper bound. Neighbours are counted within 1.32 times the cation's usual distance to its three nearest anions, and their means are over the cations. The mean bond length averages each kind of bond's median. The formation energy is from the elements' crystals and molecules, whose runs had their own cutoff and k-meshes, with no correction. The electrons' responses are plain r²SCAN's. The spectrum is of independent electrons on a finer mesh, with the empty bands raised by HSE06's shift. Tauc's line is fitted where α is 30,000 to 200,000 per cm, and no gap is given where it ends well below the cells' lowest transitions. The index is at 633 nm, from ε∞ in a finite field, with that spectrum's dispersion.", "check_against_measurements": {"summary": "Against measurements on dense films and bulk glasses of oxides and oxynitrides, this method's mean error, and its root-mean-square error in a change, were: density 1% low and 5% (45 cases); Young's modulus 18% low and 21% (29 cases); index 1% high and 3% (34 cases); dielectric constant κ 3% low and 37% (76 cases); Tauc gap 13% low and 23% (31 cases, and 1 with no value). Over amorphous materials of all sorts, they were 1% high and 2% for 50 bond lengths, and 1% high and 13% for 53 coordination numbers. No formation energy or thermal conductivity was compared.", "properties": {"density": {"bar": "met", "least_change_taken_as_resolved": "12%"}, "Young's modulus": {"bar": "missed, with an error in a change of 21% (23% among films), against a bar of 11% and 64% for predicting no change", "least_change_taken_as_resolved": "26%"}, "refractive index": {"bar": "missed, with an error in a change of 4.1% among films, against a bar of 3.5% and 19% for predicting no change", "least_change_taken_as_resolved": "7%"}, "dielectric constant κ": {"bar": "missed, with an error in a change of 37% (45% among films), against a bar of 15% and 90% for predicting no change", "least_change_taken_as_resolved": "57%"}, "Tauc gap": {"bar": "missed, with an error in a change of 23%, against a bar of 9% and 39% for predicting no change", "least_change_taken_as_resolved": "26%"}, "mean bond length": {"bar": "missed, with an error in a change of 2.7% among films, against a bar of 2% and 22% for predicting no change", "least_change_taken_as_resolved": "4%"}, "mean coordination number": {"bar": "missed, with an error in a change of 13% (15% among films), against a bar of 10% and 69% for predicting no change", "least_change_taken_as_resolved": "17%"}}}, "atoms_in_the_cell": {"La": 4, "Nb": 15, "O": 71, "Ta": 11}, "density_g_per_cm3": 5.716, "youngs_modulus_gpa": 73.734, "mean_coordination": 5.733, "mean_bond_length_angstrom": 2.049, "formation_energy_ev_per_atom": -3.027, "bulk_modulus_gpa": 51.437, "shear_modulus_gpa": 29.234, "failures": [], "structure_from_the_learned_potential": {"cubic_cell_side_angstrom": 11.374, "positions_angstrom": {"La": [[10.083, 1.534, 0.301], [10.401, 11.303, 4.305], [2.964, 0.938, 4.401], [6.37, 0.921, 10.231]], "Nb": [[9.179, 10.01, 8.151], [0.806, 4.344, 4.927], [7.917, 4.157, 11.03], [7.514, 7.471, 7.482], [6.711, 11.039, 1.922], [5.756, 4.221, 8.093], [7.552, 7.45, 1.244], [1.632, 10.935, 1.417], [0.557, 5.375, 0.089], [5.514, 3.513, 4.397], [3.908, 8.297, 7.935], [0.969, 10.107, 7.126], [2.033, 7.225, 5.17], [0.938, 1.78, 7.42], [4.686, 0.856, 7.353]], "O": [[5.047, 11.086, 8.714], [8.221, 8.553, 8.952], [8.35, 0.317, 8.615], [1.683, 5.586, 1.518], [9.895, 11.34, 6.702], [10.63, 4.527, 6.174], [10.183, 10.124, 10.007], [5.778, 4.206, 6.156], [2.297, 4.682, 3.855], [4.976, 5.175, 3.551], [0.999, 0.182, 5.889], [8.688, 4.816, 3.926], [6.558, 5.926, 8.165], [2.685, 9.731, 7.762], [9.599, 9.213, 4.335], [2.783, 7.232, 3.524], [0.209, 7.252, 10.633], [1.193, 8.844, 5.582], [4.512, 10.868, 5.943], [0.817, 0.58, 0.185], [4.25, 1.907, 10.809], [8.244, 2.355, 10.547], [7.387, 5.632, 0.968], [9.109, 4.88, 9.879], [9.249, 2.053, 5.167], [1.698, 3.189, 8.302], [4.172, 2.677, 3.342], [10.528, 2.414, 7.794], [6.344, 9.452, 4.974], [0.135, 6.435, 4.324], [3.583, 7.678, 6.11], [9.094, 6.314, 7.577], [1.23, 2.625, 5.511], [8.598, 7.177, 3.053], [8.714, 3.399, 1.472], [1.172, 11.126, 3.211], [8.299, 9.186, 6.605], [7.065, 2.792, 3.684], [2.136, 5.153, 10.333], [7.685, 11.324, 3.604], [9.005, 8.124, 0.342], [3.975, 4.534, 8.239], [8.25, 3.392, 7.582], [6.255, 7.959, 0.07], [5.43, 10.31, 0.626], [10.906, 3.999, 3.454], [0.089, 9.558, 1.221], [5.087, 1.79, 5.427], [5.739, 8.326, 7.669], [10.021, 1.508, 2.646], [4.129, 7.047, 1.299], [2.85, 9.566, 0.928], [10.922, 9.128, 7.789], [10.435, 5.976, 1.423], [0.812, 0.22, 8.435], [5.101, 11.356, 3.282], [4.029, 8.528, 9.925], [2.962, 1.36, 7.165], [11.287, 3.703, 0.041], [1.722, 5.576, 6.314], [6.033, 1.531, 1.336], [7.166, 0.72, 6.332], [7.027, 8.961, 2.508], [0.114, 5.198, 8.661], [2.965, 0.989, 1.804], [3.94, 4.146, 1.234], [2.757, 6.899, 8.4], [7.53, 7.059, 5.564], [8.061, 11.304, 0.739], [5.763, 2.24, 8.2], [6.316, 4.079, 10.082]], "Ta": [[4.256, 2.255, 1.204], [3.459, 5.615, 2.398], [9.824, 4.649, 7.859], [10.081, 5.903, 3.219], [10.653, 8.762, 11.159], [2.05, 5.113, 8.488], [4.424, 8.669, 0.305], [6.122, 11.301, 4.879], [8.977, 3.007, 3.316], [7.915, 8.518, 4.436], [8.755, 1.59, 6.975]]}}, "structure_relaxed_by_dft": {"cubic_cell_side_angstrom": 11.382, "positions_angstrom": {"La": [[10.079, 1.54, 0.323], [10.444, 11.325, 4.272], [3.0, 0.878, 4.387], [6.368, 1.024, 10.243]], "Nb": [[9.211, 10.009, 8.144], [0.723, 4.308, 5.034], [7.907, 4.156, 11.048], [7.466, 7.474, 7.46], [6.715, 11.031, 1.893], [5.716, 4.237, 8.117], [7.612, 7.449, 1.314], [1.661, 10.969, 1.37], [0.525, 5.361, 0.108], [5.459, 3.578, 4.404], [3.852, 8.186, 7.925], [1.018, 10.0, 7.063], [2.1, 7.052, 5.105], [1.015, 1.703, 7.426], [4.738, 0.797, 7.332]], "O": [[5.128, 11.091, 8.722], [8.193, 8.591, 8.921], [8.399, 0.325, 8.617], [1.644, 5.476, 1.585], [9.881, 11.3, 6.666], [10.625, 4.468, 6.206], [10.212, 10.126, 9.956], [5.672, 4.234, 6.187], [2.309, 5.005, 4.076], [4.984, 5.219, 3.526], [1.01, 0.087, 5.866], [8.688, 4.782, 3.954], [6.649, 5.865, 8.209], [2.799, 9.703, 7.672], [9.62, 9.249, 4.255], [2.854, 7.357, 3.473], [0.175, 7.215, 10.665], [1.288, 8.696, 5.629], [4.581, 10.911, 5.863], [0.831, 0.61, 0.154], [4.192, 1.934, 10.811], [8.318, 2.391, 10.5], [7.47, 5.64, 0.963], [9.045, 4.949, 9.858], [9.234, 2.049, 5.167], [1.727, 3.152, 8.303], [4.076, 2.756, 3.382], [10.583, 2.312, 7.766], [6.448, 9.641, 4.969], [0.09, 6.466, 4.404], [3.619, 7.42, 6.141], [9.144, 6.366, 7.516], [1.223, 2.572, 5.487], [8.552, 7.159, 3.129], [8.626, 3.357, 1.492], [1.197, 11.107, 3.179], [8.374, 9.119, 6.558], [7.006, 2.774, 3.73], [2.085, 5.121, 10.381], [7.743, 0.071, 3.548], [9.007, 8.21, 0.379], [3.968, 4.681, 8.327], [8.277, 3.387, 7.613], [6.267, 7.929, 0.186], [5.451, 10.295, 0.613], [10.928, 4.03, 3.48], [0.101, 9.595, 1.173], [5.096, 1.813, 5.403], [5.713, 8.253, 7.644], [10.088, 1.573, 2.663], [4.056, 7.045, 1.255], [2.86, 9.617, 0.789], [10.948, 9.104, 7.766], [10.429, 6.016, 1.471], [0.905, 0.128, 8.408], [5.163, 0.063, 3.22], [4.117, 8.422, 9.884], [2.996, 1.309, 7.118], [11.176, 3.724, 0.032], [1.665, 5.477, 6.437], [6.027, 1.591, 1.289], [7.153, 0.787, 6.402], [7.086, 9.035, 2.532], [0.06, 5.125, 8.72], [2.973, 1.006, 1.806], [3.957, 4.19, 1.247], [2.525, 6.961, 8.443], [7.409, 7.071, 5.568], [8.05, 0.004, 0.701], [5.706, 2.27, 8.184], [6.292, 4.011, 10.136]], "Ta": [[4.252, 2.297, 1.198], [3.405, 5.654, 2.414], [9.753, 4.704, 7.927], [10.083, 5.913, 3.269], [10.664, 8.77, 11.145], [1.995, 5.099, 8.504], [4.432, 8.645, 0.272], [6.214, 0.121, 4.825], [8.926, 2.983, 3.344], [7.93, 8.577, 4.497], [8.825, 1.582, 7.012]]}}, "run_times": ["melt and quench on the learned potential PET-MAD-S 1.6 (with VASP's single points, to correct its pressure), 6 runs (101 to 102 atoms): 9,878 to 11,920 s each on 4 vCPUs (AMD EPYC).", "r²SCAN+rVV10 relaxation in VASP, 6 runs (101 to 102 atoms): 613 to 3,065 s each on 16 vCPUs (AMD EPYC).", "r²SCAN response to a field in VASP, 4 runs (101 to 102 atoms): 2,484 to 8,393 s each on 16 vCPUs (AMD EPYC, Intel Xeon).", "r²SCAN+rVV10 force constants in VASP, 4 runs (101 to 102 atoms): 636 to 1,177 s each on 16 vCPUs (AMD EPYC, Intel Xeon).", "r²SCAN+rVV10 elastic constants in VASP, 6 runs (101 to 102 atoms): 1,484 to 2,147 s each on 16 vCPUs (AMD EPYC, Intel Xeon).", "HSE06 levels in VASP, 4 runs (101 to 102 atoms): 393 to 419 s each on 16 vCPUs (AMD EPYC, Intel Xeon).", "r²SCAN optical spectrum in VASP, 4 runs (101 to 102 atoms): 950 to 1,275 s each on 16 vCPUs (AMD EPYC, Intel Xeon).", "r²SCAN response to a field in VASP (again, by damped steps, as the Born charges had missed their sum rule) (101 atoms): 5,956 s on 16 vCPUs (AMD EPYC)."]}